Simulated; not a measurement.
{"material": "amorphous SiO₂/largely crystalline HfO₂ with an oxide layer of 50% Ca and 50% Ce, at 10.9×10¹⁴ cations/cm²", "family": "thinner and thicker dipole layers between amorphous silica and largely crystalline hafnia", "design": {"dopant": "Ca", "codopant": "Ce", "share": 50, "cations": 12}, "added_cations_1e14_per_cm2": {"Ca": 5.44, "Ce": 5.44}, "method": "Learned potentials made this structure. NEP89 quenched the two films, and PET-MAD relaxed them, and then, with every mass set to 25 u, melted the middle of the stack at 5000 K, held it at 3200 K for 4.5 ps, cooled it to 1400 K in 9 ps and then to 100 K, and relaxed it. r²SCAN at 500 eV (PAW, Γ point, dipole correction) then relaxed it for up to 12 steps, towards 0.12 eV/Å. Atoms tagged 0 stayed where the potentials put them, and those tagged 2 moved as one body. The undoped stacks' and crystalline oxides' values were calculated beforehand in the DFT code, with the same PAW files. A threshold shift is the vacuum step of a blank, which is the same stack with a layer of HfO₂, less this stack's. The blank's layer has as many cations as this one. What HSE06 adds to the blank is taken from a blank with eight. No cell was tested for whether bonds still join the silica to the hafnia.", "check_against_measurements": "At this dose the method failed its check. With La, Al and Y, mean shifts from the blank were 0.37 V off, where predicting no shift gives 0.29, though the three came out in the measured order. From the stack with no layer, which wasn't the check's zero, they were 0.20 V off. The measured values were interpolated or scaled from other doses, and the other elements and quantities are unchecked at this one. No measured shift was compared for Ca. No measured shift was compared for Ce.", "limits": "There is no silicon channel, gate metal or fixed charge, and the layer was put at the interface by hand. The potentials have no explicit long-range electrostatics. PET-MAD's energies favour large dipoles more than r²SCAN's do, so it probably exaggerates differences between layers. The slab's free faces can set its gap. The melt's height is fixed by an assumed volume for each oxide, which the added thickness mostly repeats.", "note": "This is one small glass. Its step scatters from glass to glass by 0.6 to 1.2 V, depending on the layer, so only the mean of many is a prediction. A state's shares are as the DFT code divides it among the atoms, and another division would give other shares.", "zero_of_the_shifts": "The blank only adds HfO₂ to HfO₂, which should shift nothing, yet its vacuum step lies 0.41 ± 0.05 V from that of the stack with no layer, for an unknown cause. So the zero of these shifts is unsure by about that much, and those from the blank were mostly more negative than the measured ones.", "threshold_shift_of_all_cells_V": {"mean": -0.842, "standard_error": 0.06, "cells": 122, "mean_from_the_stack_with_no_layer": -0.416}, "left_out_of_the_mean_because": "the gap was under 0.2 eV", "r2SCAN": {"vacuum_step_hafnia_less_silica_eV": 0.619, "slab_gap_eV": 0.044, "highest_filled_state_shares": {"O": 0.95, "Si": 0.0, "Hf": 0.04, "Ca": 0.0, "Ce": 0.01}, "lowest_empty_state_shares": {"O": 0.04, "Si": 0.0, "Hf": 0.0, "Ca": 0.0, "Ce": 0.95}, "threshold_shift_V": -2.69, "largest_force_left_eV_per_angstrom": 0.191, "dopants": {"Ca": {"effective_coordination_number": 5.19, "oxygen_bond_angstrom": 2.372, "share_of_its_oxygens_on_Si": 0.38, "share_of_its_oxygens_on_Hf": 0.62}, "Ce": {"effective_coordination_number": 4.47, "oxygen_bond_angstrom": 2.212, "share_of_its_oxygens_on_Si": 0.3, "share_of_its_oxygens_on_Hf": 0.67}}, "Si_O_Si_bridges": 41, "oxygens_on_one_Si": 14, "O_O_bonds": 0}, "structure_from_the_learned_potentials": {"cell_angstrom": [10.5, 10.5, 31.0], "elements": "O O O Si O O Si Si O O O O O O Si O O Si Si O O O Si O O Si Si Si Si O O O Si Si O O O O O O O O O Si O Si O O O O O O Si Si Si O Si O Si O Si O O Si O Si Si O O O O O O O Hf Hf O O O Hf O O O Hf O Hf Hf O O O O Hf O Hf O O Hf O Hf O Hf O O Hf O Hf O O O O O O Hf O O O O Hf Hf Hf O O O O O Hf O Hf O O O Hf Hf Hf O O Hf O Hf O O O O O Ca O Ce O O O Ce Ce Ce O O Ce Ca Ca O O Ca O Ca O O O O Ca Ce O O O O O", "tags": "010101000100110001111001111100000010100001110011001100111000000011110011212111122111122221111111211112222122122221112211222111121211211221221121111111111111111111111111111111", "positions_angstrom": [[1.491, 1.993, 9.092], [2.287, 3.862, 10.68], [9.067, 2.102, 5.586], [6.845, 9.69, 17.269], [9.126, 8.83, 7.744], [2.785, 5.396, 12.655], [10.117, 4.784, 8.468], [3.852, 3.66, 6.755], [1.049, 8.034, 7.811], [5.044, 8.62, 10.477], [8.272, 7.332, 5.744], [5.706, 0.946, 8.313], [7.17, 2.072, 10.165], [0.366, 10.069, 9.381], [5.2, 6.271, 7.37], [8.322, 10.027, 5.549], [3.523, 3.583, 8.315], [0.599, 1.032, 10.045], [1.928, 4.052, 12.241], [0.352, 4.327, 12.503], [0.814, 6.951, 11.914], [2.605, 4.09, 5.843], [10.39, 8.672, 8.747], [1.332, 0.858, 11.464], [8.9, 6.077, 11.881], [8.451, 2.069, 11.199], [7.756, 10.293, 13.237], [9.262, 4.624, 12.639], [1.323, 4.971, 6.218], [8.034, 4.657, 5.94], [4.728, 7.453, 6.364], [4.507, 6.543, 8.817], [7.152, 0.854, 9.064], [3.943, 8.838, 6.66], [2.839, 7.37, 10.592], [4.949, 4.838, 6.666], [10.291, 5.132, 10.018], [9.481, 3.463, 7.764], [6.614, 1.457, 5.868], [8.233, 0.871, 7.845], [0.058, 4.29, 5.478], [7.192, 10.069, 9.99], [0.985, 0.497, 14.058], [3.959, 7.897, 9.533], [1.112, 4.947, 7.846], [1.286, 8.006, 6.198], [9.725, 1.841, 10.235], [3.876, 1.811, 10.301], [4.82, 10.1, 6.233], [6.773, 6.34, 7.631], [4.786, 3.418, 21.286], [9.773, 7.75, 9.97], [9.26, 3.594, 6.147], [5.319, 1.043, 6.723], [2.838, 2.808, 9.568], [3.457, 0.473, 12.969], [1.953, 1.122, 12.953], [9.29, 6.03, 7.829], [9.034, 8.709, 6.12], [0.013, 8.662, 5.47], [8.076, 6.075, 6.747], [2.578, 8.879, 5.81], [1.52, 6.485, 5.721], [8.101, 0.973, 6.223], [8.31, 10.421, 14.725], [2.425, 6.957, 12.135], [10.157, 6.488, 10.928], [2.945, 7.822, 13.36], [3.565, 8.89, 8.239], [4.25, 2.17, 6.327], [7.955, 8.79, 12.723], [8.498, 0.946, 12.321], [6.86, 5.415, 24.824], [1.59, 3.746, 21.39], [4.148, 5.652, 24.923], [4.639, 1.482, 20.81], [2.858, 1.352, 21.544], [6.882, 6.834, 20.061], [4.488, 7.473, 20.941], [4.264, 1.749, 24.963], [8.172, 0.3, 24.965], [8.151, 9.361, 20.245], [1.149, 3.455, 19.02], [2.612, 8.708, 20.975], [3.174, 0.591, 15.919], [6.929, 7.342, 24.137], [1.366, 3.608, 23.354], [5.226, 7.365, 25.356], [10.446, 3.532, 24.943], [5.991, 9.238, 18.598], [1.127, 10.096, 21.148], [0.963, 5.357, 20.263], [0.357, 3.273, 16.439], [6.03, 2.568, 17.922], [8.232, 1.42, 22.575], [4.34, 1.917, 18.895], [9.522, 9.122, 24.759], [9.545, 4.58, 20.201], [5.959, 8.808, 20.516], [9.822, 1.451, 19.756], [1.218, 1.787, 20.398], [7.988, 8.1, 25.53], [8.275, 6.225, 22.992], [9.138, 5.152, 24.517], [5.655, 1.998, 23.53], [8.215, 0.796, 20.657], [2.678, 2.158, 23.881], [4.858, 5.439, 23.109], [6.439, 4.479, 18.437], [2.294, 5.064, 24.36], [2.943, 0.041, 25.123], [8.447, 9.056, 23.048], [6.35, 3.92, 23.375], [4.848, 6.623, 18.122], [3.194, 9.39, 22.845], [7.036, 1.879, 19.513], [10.221, 6.812, 25.003], [4.137, 8.979, 24.593], [8.424, 5.954, 21.035], [7.379, 4.125, 15.4], [4.595, 3.699, 25.438], [5.456, 0.06, 25.083], [7.983, 3.339, 24.422], [6.218, 0.224, 21.433], [7.067, 4.476, 21.616], [6.78, 6.43, 17.589], [8.384, 10.131, 17.515], [9.349, 1.844, 24.3], [6.165, 5.65, 15.755], [0.17, 0.394, 24.91], [2.95, 5.398, 19.544], [2.839, 6.675, 17.951], [6.792, 0.159, 23.457], [0.224, 5.409, 16.4], [6.174, 2.953, 14.271], [2.841, 7.392, 24.819], [1.651, 0.262, 23.39], [7.734, 2.629, 16.701], [1.258, 6.869, 23.611], [5.763, 8.813, 23.19], [0.327, 1.828, 22.746], [0.018, 5.203, 22.936], [0.8, 8.838, 23.726], [10.038, 7.102, 20.476], [3.984, 6.181, 15.006], [2.188, 8.322, 18.986], [4.947, 0.264, 11.263], [1.896, 1.063, 18.596], [0.708, 6.146, 18.214], [8.421, 3.537, 11.824], [9.901, 8.633, 18.931], [4.88, 1.407, 14.915], [4.991, 5.362, 20.504], [4.161, 9.904, 20.244], [3.175, 7.996, 16.322], [2.367, 2.766, 17.39], [7.368, 8.072, 10.8], [3.709, 10.056, 17.995], [2.435, 5.23, 16.457], [5.921, 0.488, 16.786], [9.204, 3.342, 18.433], [2.298, 2.75, 13.132], [9.654, 1.017, 16.045], [8.679, 5.197, 16.781], [6.14, 0.207, 13.089], [6.731, 8.311, 16.374], [0.309, 7.004, 15.24], [8.85, 8.297, 15.477], [1.758, 9.06, 15.146], [0.302, 9.491, 16.493], [8.605, 7.453, 17.972], [8.862, 4.665, 14.165], [4.563, 2.963, 16.478], [1.853, 6.855, 21.658]]}, "structure_after_r2SCAN": {"cell_angstrom": [10.5, 10.5, 31.0], "elements": "O O O Si O O Si Si O O O O O O Si O O Si Si O O O Si O O Si Si Si Si O O O Si Si O O O O O O O O O Si O Si O O O O O O Si Si Si O Si O Si O Si O O Si O Si Si O O O O O O O Hf Hf O O O Hf O O O Hf O Hf Hf O O O O Hf O Hf O O Hf O Hf O Hf O O Hf O Hf O O O O O O Hf O O O O Hf Hf Hf O O O O O Hf O Hf O O O Hf Hf Hf O O Hf O Hf O O O O O Ca O Ce O O O Ce Ce Ce O O Ce Ca Ca O O Ca O Ca O O O O Ca Ce O O O O O", "tags": "010101000100110001111001111100000010100001110011001100111000000011110011212111122111122221111111211112222122122221112211222111121211211221221121111111111111111111111111111111", "positions_angstrom": [[1.491, 1.993, 9.092], [2.219, 3.892, 10.637], [9.067, 2.102, 5.586], [6.356, 10.108, 17.119], [9.126, 8.83, 7.744], [2.734, 5.468, 12.55], [10.117, 4.784, 8.468], [3.852, 3.66, 6.755], [1.049, 8.034, 7.811], [5.031, 8.61, 10.489], [8.272, 7.332, 5.744], [5.706, 0.946, 8.313], [7.199, 2.111, 10.106], [0.341, 10.087, 9.363], [5.2, 6.271, 7.37], [8.322, 10.027, 5.549], [3.523, 3.583, 8.315], [0.588, 1.047, 10.034], [1.872, 4.132, 12.196], [0.297, 4.412, 12.491], [0.759, 7.029, 11.898], [2.605, 4.09, 5.843], [10.39, 8.672, 8.747], [1.352, 0.838, 11.426], [8.845, 6.129, 11.848], [8.461, 2.127, 11.151], [7.619, 10.521, 13.2], [9.203, 4.689, 12.649], [1.323, 4.971, 6.218], [8.034, 4.657, 5.94], [4.728, 7.453, 6.364], [4.507, 6.543, 8.817], [7.152, 0.854, 9.064], [3.943, 8.838, 6.66], [2.788, 7.433, 10.563], [4.949, 4.838, 6.666], [10.274, 5.156, 10.013], [9.481, 3.463, 7.764], [6.614, 1.457, 5.868], [8.233, 0.871, 7.845], [0.058, 4.29, 5.478], [7.154, 10.079, 9.997], [0.89, 0.558, 13.969], [3.951, 7.896, 9.533], [1.112, 4.947, 7.846], [1.286, 8.006, 6.198], [9.76, 1.931, 10.215], [3.874, 1.858, 10.304], [4.82, 10.1, 6.233], [6.773, 6.34, 7.631], [4.393, 3.823, 21.253], [9.748, 7.769, 9.957], [9.26, 3.594, 6.147], [5.319, 1.043, 6.723], [2.816, 2.829, 9.568], [3.429, 0.577, 12.969], [1.912, 1.18, 12.926], [9.29, 6.03, 7.829], [9.034, 8.709, 6.12], [0.013, 8.662, 5.47], [8.076, 6.075, 6.747], [2.578, 8.879, 5.81], [1.52, 6.485, 5.721], [8.101, 0.973, 6.223], [8.152, 10.713, 14.671], [2.376, 7.022, 12.118], [10.126, 6.51, 10.916], [2.824, 7.951, 13.324], [3.565, 8.89, 8.239], [4.25, 2.17, 6.327], [7.595, 8.946, 12.836], [8.538, 0.93, 12.193], [6.445, 5.852, 24.708], [1.225, 4.217, 21.275], [3.733, 6.089, 24.808], [4.264, 1.903, 20.651], [2.483, 1.824, 21.363], [6.454, 7.228, 19.888], [4.074, 7.917, 20.789], [3.85, 2.186, 24.847], [7.757, 0.737, 24.85], [7.718, 9.745, 20.106], [0.72, 3.911, 18.911], [2.202, 9.173, 20.86], [2.82, 1.597, 15.904], [6.514, 7.779, 24.021], [0.951, 4.045, 23.238], [4.811, 7.802, 25.24], [10.031, 3.969, 24.827], [5.542, 9.553, 18.429], [0.739, 10.564, 21.082], [0.56, 5.78, 20.137], [0.155, 3.62, 16.266], [5.728, 3.006, 17.855], [7.827, 1.85, 22.452], [3.962, 2.469, 18.757], [9.107, 9.56, 24.643], [9.141, 4.987, 20.152], [5.551, 9.242, 20.367], [9.423, 1.816, 19.633], [0.817, 2.246, 20.284], [7.574, 8.537, 25.414], [7.86, 6.662, 22.876], [8.723, 5.589, 24.401], [5.24, 2.436, 23.414], [7.825, 1.176, 20.566], [2.264, 2.596, 23.765], [4.443, 5.876, 22.993], [6.136, 4.919, 18.359], [1.879, 5.502, 24.244], [2.528, 0.478, 25.007], [8.032, 9.493, 22.932], [5.935, 4.358, 23.259], [4.394, 7.03, 17.648], [2.794, 9.84, 22.715], [6.61, 2.295, 19.495], [9.806, 7.249, 24.887], [3.722, 9.416, 24.477], [7.996, 6.367, 20.929], [7.202, 4.477, 15.374], [4.18, 4.136, 25.322], [5.041, 0.497, 24.967], [7.568, 3.776, 24.306], [5.814, 0.625, 21.31], [6.616, 4.94, 21.493], [6.378, 6.803, 17.604], [7.894, 10.521, 17.434], [8.934, 2.281, 24.184], [6.169, 6.154, 15.634], [-0.245, 0.831, 24.794], [2.563, 5.848, 19.372], [2.372, 7.139, 17.832], [6.377, 0.596, 23.341], [-0.075, 5.681, 16.218], [6.058, 3.377, 14.103], [2.426, 7.829, 24.703], [1.236, 0.7, 23.274], [7.44, 2.952, 16.657], [0.843, 7.307, 23.496], [5.348, 9.25, 23.074], [-0.078, 2.28, 22.613], [-0.396, 5.648, 22.818], [0.385, 9.276, 23.61], [9.601, 7.507, 20.277], [4.107, 7.053, 15.27], [1.709, 8.766, 18.89], [4.864, 0.275, 11.303], [1.512, 1.514, 18.487], [0.306, 6.556, 18.026], [8.395, 3.57, 11.833], [9.467, 9.006, 18.73], [4.621, 2.038, 14.837], [4.501, 5.775, 20.548], [3.753, 10.359, 20.067], [2.669, 8.647, 16.272], [2.113, 3.232, 17.28], [7.334, 8.095, 10.88], [3.185, 10.528, 17.808], [2.076, 5.824, 16.239], [5.476, 0.961, 16.712], [8.896, 3.753, 18.376], [2.233, 2.816, 13.074], [9.332, 1.286, 16.143], [8.494, 5.422, 16.758], [6.086, 0.632, 12.961], [6.16, 8.838, 16.104], [-0.231, 7.266, 14.963], [8.256, 8.498, 15.355], [1.104, 9.013, 14.937], [-0.178, 9.653, 16.438], [8.146, 7.85, 17.673], [8.794, 4.787, 14.167], [4.489, 3.616, 16.319], [1.438, 7.304, 21.519]]}, "run_times": ["melt and quench of 2 cells with the learned potential PET-MAD, 64 runs (174 atoms): 2,897 to 6,172 s each on 4 vCPUs (AMD EPYC, Intel Xeon).", "r²SCAN relaxation, 128 runs (174 atoms): 492 to 6,508 s each on 16 vCPUs (AMD EPYC, Intel Xeon).", "HSE06 single point, 3 runs (174 atoms): 1,021 to 1,399 s each on 16 vCPUs (Intel Xeon)."]}